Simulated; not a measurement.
{"formula": "Hf3Fe2", "space_group": "P4/mmm", "property": "Bader charges", "method": {"name": "r²SCAN, with Bader's analysis of the density", "program": "our DFT code", "known_error": "In our tests on over 100 crystals, our DFT code's and VASP's mean charges of an element differed by 0.01 e in the median, and by about 0.3 e at most, in perchlorates, where our DFT code's match a calculation with all the electrons."}, "notes": ["Sites are numbered by element in the order of the structure's list, and are given only where an element's atoms differ by 0.05 e or more.", "A Bader charge is not an oxidation state: in a salt it's usually smaller, and in an alloy it also counts how the atoms share the space.", "Our own script averages the atoms' charges, and gives any maximum of the density on a bond between two like atoms of a non-metal or metalloid to those atoms.", "Electrons between the atoms, as in an electride, count as an atom's unless the density has a maximum there.", "The values leave out spin–orbit coupling.", "The remaining notes are on the crystal's structure and ground state.", "r²SCAN puts the magnetic metals Cr, Fe and Co too low in energy beside many of their compounds, so one that has been made can seem unstable, most of all where that element is among its competing phases.", "r²SCAN can give a metal moments that are too large, or that the real one lacks, and can choose the wrong order."], "values": {"mean_charges_e": {"Hf": 0.87, "Fe": -1.31}, "charges_of_unlike_sites_e": {"Hf1": 1.27, "Hf2": -0.13, "Hf3": 1.26, "Hf4": 0.79, "Fe1": -1.28, "Fe2": -1.34}, "mean_basin_volumes_Å3": {"Hf": 16.4, "Fe": 17.4}}, "structure": {"cell": {"a": 3.174, "c": 16.711}, "sites": [["Hf", "1a", 0, 0, 0], ["Hf", "1d", 0.5, 0.5, 0.5], ["Hf", "2g", 0, 0, 0.1853], ["Hf", "2g", 0, 0, 0.37], ["Fe", "2h", 0.5, 0.5, 0.093], ["Fe", "2h", 0.5, 0.5, 0.2795]], "relaxed_in": "r²SCAN", "starting_structure": "a calculated one from the Alexandria database"}, "ground_state": {"method": "r²SCAN", "program": "our DFT code", "energy_above_hull_meV_per_atom": 76, "magnetic_order": "antiferromagnetic"}, "run_times": {"this_property": ["Our DFT code, r²SCAN single point with Bader charges (20 atoms, 256 k-points, spin-polarised): 2.1 min on 16 vCPUs (Intel Xeon)."]}}